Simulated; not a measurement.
{"formula": "KB3O5", "space_group": "P2_1/c", "property": "relaxed structure and ground state", "method": {"name": "r²SCAN", "program": "dft", "in_general": "The crystal is relaxed with density functional theory in a plane-wave PAW code, using r²SCAN, a meta-GGA functional, with spin. DFT starts from a learned potential's guess (PET-MAD or PET-OMat) where that lies near the starting structure, and from the starting structure too where the guess goes far. A few collinear magnetic orders are tried wherever a moment survives, and the relaxation keeps the starting symmetry unless such an order lowers it. All this is at 0 K, for perfectly ordered crystals, without zero-point energy, spin–orbit coupling, a Hubbard U or long-range dispersion forces."}, "values": {"volume_Å3_per_atom": 12.06, "density_g_per_cm3": 2.32, "formation_energy_eV_per_atom": -2.587, "cohesive_energy_eV_per_atom": 6.32, "band_gap_eV": 5.88, "least_direct_gap_eV": 5.88, "magnetic_order": "none"}, "structure": {"cell": {"a": 9.299, "b": 6.649, "c": 21.12, "beta": 94.39}, "sites": [["K", "4e", 0.0684, 0.0474, 0.2623], ["K", "4e", 0.2321, 0.6964, 0.5375], ["K", "4e", 0.4023, 0.6873, 0.3829], ["B", "4e", 0.0172, 0.2023, 0.1119], ["B", "4e", 0.1048, 0.1418, 0.9003], ["B", "4e", 0.1478, 0.004, 0.421], ["B", "4e", 0.2017, 0.0741, 0.6671], ["B", "4e", 0.2583, 0.2402, 0.5711], ["B", "4e", 0.3315, 0.2488, 0.9636], ["B", "4e", 0.3536, 0.703, 0.2162], ["B", "4e", 0.4158, 0.0164, 0.2793], ["B", "4e", 0.4858, 0.2158, 0.3719], ["O", "4e", 0.017, 0.004, 0.8695], ["O", "4e", 0.0618, 0.1564, 0.393], ["O", "4e", 0.0817, 0.1928, 0.6688], ["O", "4e", 0.1135, 0.6933, 0.9133], ["O", "4e", 0.1208, 0.1911, 0.0626], ["O", "4e", 0.2213, 0.9206, 0.7086], ["O", "4e", 0.2294, 0.0961, 0.9346], ["O", "4e", 0.2703, 0.047, 0.4575], ["O", "4e", 0.3007, 0.1173, 0.6226], ["O", "4e", 0.3219, 0.8702, 0.2579], ["O", "4e", 0.3612, 0.2086, 0.0314], ["O", "4e", 0.3825, 0.1, 0.3373], ["O", "4e", 0.3932, 0.7231, 0.6545], ["O", "4e", 0.4661, 0.2286, 0.9325], ["O", "4e", 0.4676, 0.5778, 0.2493]], "relaxed_in": "r²SCAN", "starting_structure": "one from the Crystallography Open Database (Filatov et al., 2004), in which we moved two misplaced O atoms to complete its borate groups", "before_relaxation": {"space_group": "P2_1/c", "cell": {"a": 9.319, "b": 6.648, "c": 21.094, "beta": 94.38}, "sites": [["K", "4e", 0.0681, 0.0364, 0.2601], ["K", "4e", 0.2305, 0.6987, 0.5378], ["K", "4e", 0.4034, 0.6857, 0.3836], ["B", "4e", 0.0176, 0.2026, 0.112], ["B", "4e", 0.106, 0.1423, 0.9003], ["B", "4e", 0.1471, 0.0038, 0.4208], ["B", "4e", 0.2006, 0.0729, 0.6672], ["B", "4e", 0.255, 0.2394, 0.5708], ["B", "4e", 0.3315, 0.2496, 0.9634], ["B", "4e", 0.3526, 0.7031, 0.2159], ["B", "4e", 0.4161, 0.0157, 0.279], ["B", "4e", 0.4854, 0.2147, 0.3722], ["O", "4e", 0.0178, 0.0047, 0.8698], ["O", "4e", 0.0616, 0.157, 0.3927], ["O", "4e", 0.0824, 0.194, 0.6693], ["O", "4e", 0.1127, 0.6931, 0.9129], ["O", "4e", 0.1206, 0.1919, 0.0627], ["O", "4e", 0.2214, 0.916, 0.7075], ["O", "4e", 0.2298, 0.0962, 0.9343], ["O", "4e", 0.2695, 0.0461, 0.4576], ["O", "4e", 0.2992, 0.1155, 0.6224], ["O", "4e", 0.3292, 0.8743, 0.2507], ["O", "4e", 0.36, 0.2093, 0.0316], ["O", "4e", 0.3835, 0.098, 0.3376], ["O", "4e", 0.3934, 0.7232, 0.6542], ["O", "4e", 0.4656, 0.2299, 0.9328], ["O", "4e", 0.4668, 0.5771, 0.2489]]}}, "notes_on_the_results": {"notes": ["Relaxed KB₃O₅: space group P2_1/c, 108 atoms in the primitive cell, 12.06 Å³ per atom, 2.32 g/cm³", "Neighbours: K1 has 7 O (6 at 2.63 to 2.86 and 1 at 3.23 Å) [2 more O at 3.56 to 3.64 Å]. K2 has 10 O (7 at 2.80 to 2.96 and 3 at 3.35 to 3.40 Å) [1 more O at 3.77 Å]. K3 has 10 O at 2.74 to 3.45 Å [1 more O at 3.79 Å]. B1, B6 and B7 have 4 O at 1.46 to 1.49 Å. B2, B3, B4, B5, B8 and B9 have 3 O at 1.35 to 1.40 Å. O1, O2 and O13 have 2 B at 1.36 to 1.47 Å (120 to 130° apart) and 2 K (1 at 2.80 to 2.86 and 1 at 3.35 to 3.45 Å). O3, O4 and O7 have 2 B at 1.35 to 1.49 Å (122 to 133° apart) and 2 K at 2.63 to 2.92 Å. O5, O6 and O15 have 2 B at 1.35 to 1.48 Å (122 to 124° apart) and 1 K at 2.82 to 3.02 Å. O8, O9 and O12 have 2 B at 1.36 to 1.47 Å (119 to 123° apart) and 2 K at 2.91 to 3.36 Å. O10, O11 and O14 have 2 B at 1.36 to 1.46 Å (118 to 126° apart) and 2 K at 2.64 to 3.00 Å. The shortest K–B distance is 3.10 Å and K–K 3.58 Å.", "DFT ends in this structure both from the starting structure and from a learned potential's guess.", "Formation energy: −2.587 eV per atom, from bcc K (space group Im-3m), α-rhombohedral B (space group R-3m) and O₂ molecules.", "Cohesive energy: 6.32 eV per atom, from free atoms. The elements' own are K 0.85, B 6.19, O 2.84.", "Magnetism: no moments survive from a start with parallel spins.", "Band gap (r²SCAN): 5.88 eV, direct, at Γ."]}, "run_times": {"this_calculation": ["The learned potential PET-MAD, first guess at the structure, which DFT may not use (108 atoms): 45 s on 4 vCPUs (AMD EPYC).", "r²SCAN single point, 3 runs (108 atoms): from 26 s to 80 s (both of those: 8 k-points, spin-polarised) on 16 vCPUs, summing to 2.4 min.", "r²SCAN relaxation, 2 runs (108 atoms, 5 steps): 27 s (8 k-points) and 60 s (9 k-points) on 16 vCPUs.", "r²SCAN single point with band energies, 2 runs (108 atoms, 8 k-points): 23 s (bands at 5 k-points) and 2.0 min (bands at 54 k-points) on 16 vCPUs (AMD EPYC).", "Together these used 1.7 vCPU-hours."]}}